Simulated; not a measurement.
{"material": "GaAs₀.₈₁₂₅P₀.₁₈₇₅/MgS₀.₈₁₂₅Se₀.₁₈₇₅ on Ge(110)", "family": "junctions between semiconductors of different families", "design": {"substrate": "Ge", "face": "110", "first": "GaAs0.8125P0.1875", "second": "MgS0.8125Se0.1875"}, "junction": "GaAs₀.₈₁₂₅P₀.₁₈₇₅/MgS₀.₈₁₂₅Se₀.₁₈₇₅ on Ge(110)", "substrate": "Ge", "face": "110", "method": "VASP. Each layer is strained to the substrate's lattice and relaxed in r²SCAN+rVV10. Its band edges are HSE06's, plus the shift that spin–orbit coupling gives the valence edge in r²SCAN. A superlattice of the two, relaxed in r²SCAN, lines them up. An alloy's conduction edge is the centre of its lowest unfolded valley. Its valence edge comes from the centre of its cell's three top levels, split again by the standard three-band formula, with its parents' calculated splitting under this strain and the cell's own strength of spin–orbit coupling.", "check_against_measurements": {"summary": "Against 14 measured junctions between families, the barrier for holes missed by 0.38 eV on average and by up to 0.75. Ten have germanium or its tin alloy as one side, six of them from one laboratory, and all ten steps came out too large in size. Only two join a III–V to a II–VI, and both came out about 0.2 eV too small. The other two, with silicon and copper chloride, came out 0.6 eV too small, and silicon-rich layers were left out of these rules after that was seen. Ten were measured on (001), where the offset depends on the interface's make-up, and all were calculated on (110). Barriers for electrons missed by 0.34 on average, their changes were no better than predicting none, and the gaps weren't scored.", "properties": {"barrier for holes": {"bar": "missed, with values 0.38 eV off on average against a bar of 0.34, though its error in a change is 0.17 where predicting no change has 0.49", "least_change_taken_as_resolved": "0.65 eV"}}, "failed": {"barrier for electrons": "an error in a change of 0.34 eV, against a bar of 0.17 and 0.33 for predicting no change"}}, "limits": "The atoms are at rest and the interfaces abrupt. Each layer is taken as coherent and uniform, whether or not it could be grown so. This method's gaps are mostly too small, by up to about 0.3 eV in cubic III–V compounds, 0.5 in cubic II–VI ones and 0.9 in ZnO, so it can close a narrow gap that is really open. Real interfaces between families mix and dope each other, which is left out. Against the centre of the top levels in cells of 256 atoms, in r²SCAN without spin–orbit coupling, an alloy's valence edge was mostly within 0.04 eV, but up to 0.12 too low in alloys of very unlike anions, whose highest, partly localised level lay up to 0.18 above it. The small cell also mixes the valleys, so the conduction edge can lie 0.3 eV above the cell's lowest level, and is then uncertain by about 0.1.", "definition": "A barrier is the step in energy that a carrier meets in passing from the first layer into the second, as the mean of the superlattice's two interfaces. For electrons it is the second layer's conduction edge less the first's, and for holes the first layer's valence edge less the second's.", "barriers_eV": {"HSE06": {"electrons": 0.399, "holes": 2.264}, "HSE06 with spin–orbit coupling": {"electrons": 0.399, "holes": 2.276}}, "alignment_as_calculated": "of type I, with both carriers in the first layer, though its smaller barrier is near enough to zero for the method's error to change the type", "first_layer": {"material": "GaAs0.8125P0.1875", "cell": "one special quasirandom structure of 32 atoms", "unstrained_a_by_Vegards_law_A": 5.611, "mean_strain_in_plane_percent": 0.7, "strain_along_growth_axis_percent": -0.46, "mean_tensile_stress_in_plane_GPa": 1.2, "mean_bond_lengths_A": {"Ga–As": 2.45, "Ga–P": 2.385}, "band_gap_eV": {"HSE06": 1.515, "HSE06 with spin–orbit coupling": 1.44}, "HSE06_valleys_above_conduction_edge_eV": {"Γ": [0.0], "L": [0.22, 0.22, 0.34, 0.34], "Δ": [0.48, 0.48, 0.5], "X": [0.51, 0.51, 0.51]}, "splitting_of_top_two_valence_bands_from_its_parents_under_this_strain_eV": 0.053, "small_cells_own_highest_level_above_the_valence_edge_eV": 0.005, "structure_before_relaxing": {"cell_A": [[7.99, 0.0, 0.0], [0.0, 11.3, 0.0], [0.0, 0.0, 7.902]], "symbols": ["Ga", "As", "Ga", "As", "Ga", "As", "Ga", "As", "Ga", "As", "Ga", "As", "Ga", "As", "Ga", "P", "Ga", "As", "Ga", "As", "Ga", "As", "Ga", "P", "Ga", "As", "Ga", "As", "Ga", "As", "Ga", "P"], "positions_A": [[0.0, 0.0, 0.988], [0.0, 1.412, 2.963], [1.998, 2.825, 2.963], [1.998, 4.238, 0.988], [0.0, 0.0, 4.939], [0.0, 1.412, 6.914], [1.998, 2.825, 6.914], [1.998, 4.238, 4.939], [0.0, 5.65, 0.988], [0.0, 7.062, 2.963], [1.998, 8.475, 2.963], [1.998, 9.888, 0.988], [0.0, 5.65, 4.939], [0.0, 7.062, 6.914], [1.998, 8.475, 6.914], [1.998, 9.888, 4.939], [3.995, 0.0, 0.988], [3.995, 1.412, 2.963], [5.993, 2.825, 2.963], [5.993, 4.238, 0.988], [3.995, 0.0, 4.939], [3.995, 1.412, 6.914], [5.993, 2.825, 6.914], [5.993, 4.238, 4.939], [3.995, 5.65, 0.988], [3.995, 7.062, 2.963], [5.993, 8.475, 2.963], [5.993, 9.888, 0.988], [3.995, 5.65, 4.939], [3.995, 7.062, 6.914], [5.993, 8.475, 6.914], [5.993, 9.888, 4.939]]}, "structure_after_relaxing": {"cell_A": [[7.99, 0.0, 0.0], [0.0, 11.3, 0.0], [0.0, 0.0, 7.899]], "symbols": ["Ga", "As", "Ga", "As", "Ga", "As", "Ga", "As", "Ga", "As", "Ga", "As", "Ga", "As", "Ga", "P", "Ga", "As", "Ga", "As", "Ga", "As", "Ga", "P", "Ga", "As", "Ga", "As", "Ga", "As", "Ga", "P"], "positions_A": [[-0.007, 0.008, 0.987], [-0.008, 1.405, 2.986], [1.998, 2.807, 2.974], [1.998, 4.24, 0.987], [-0.001, -0.078, 4.937], [-0.008, 1.405, 6.887], [1.998, 2.807, 6.899], [1.998, 4.246, 4.937], [-0.001, 5.668, 0.987], [-0.007, 7.079, 2.984], [1.998, 8.497, 3.016], [1.998, 9.891, 0.987], [-0.047, 5.612, 4.937], [-0.007, 7.079, 6.889], [1.998, 8.497, 6.857], [1.998, 9.891, 4.937], [4.002, 0.008, 0.987], [4.004, 1.405, 2.986], [5.993, 2.845, 3.013], [5.993, 4.242, 0.987], [3.996, -0.078, 4.937], [4.004, 1.405, 6.887], [5.993, 2.845, 6.86], [5.993, 4.241, 4.937], [3.996, 5.668, 0.987], [4.002, 7.079, 2.984], [5.993, 8.506, 3.007], [5.993, 9.892, 0.987], [4.042, 5.612, 4.937], [4.002, 7.079, 6.889], [5.993, 8.506, 6.866], [5.993, 9.89, 4.937]]}}, "second_layer": {"material": "MgS0.8125Se0.1875", "cell": "one special quasirandom structure of 32 atoms", "unstrained_a_by_Vegards_law_A": 5.701, "mean_strain_in_plane_percent": -0.89, "strain_along_growth_axis_percent": 1.04, "mean_tensile_stress_in_plane_GPa": -0.7, "mean_bond_lengths_A": {"Mg–S": 2.446, "Mg–Se": 2.538}, "band_gap_eV": {"HSE06": 4.178, "HSE06 with spin–orbit coupling": 4.116}, "HSE06_valleys_above_conduction_edge_eV": {"Γ": [0.0], "X": [0.37, 0.37, 0.34], "Δ": [0.56, 0.56, 0.55], "L": [1.77, 1.77, 1.67, 1.67]}, "splitting_of_top_two_valence_bands_from_its_parents_under_this_strain_eV": 0.06, "small_cells_own_highest_level_above_the_valence_edge_eV": 0.139, "structure_before_relaxing": {"cell_A": [[7.99, 0.0, 0.0], [0.0, 11.3, 0.0], [0.0, 0.0, 8.106]], "symbols": ["Mg", "S", "Mg", "S", "Mg", "S", "Mg", "S", "Mg", "S", "Mg", "S", "Mg", "S", "Mg", "Se", "Mg", "S", "Mg", "S", "Mg", "S", "Mg", "Se", "Mg", "S", "Mg", "S", "Mg", "S", "Mg", "Se"], "positions_A": [[0.0, 0.0, 1.013], [0.0, 1.412, 3.04], [1.998, 2.825, 3.04], [1.998, 4.238, 1.013], [0.0, 0.0, 5.066], [0.0, 1.412, 7.093], [1.998, 2.825, 7.093], [1.998, 4.238, 5.066], [0.0, 5.65, 1.013], [0.0, 7.062, 3.04], [1.998, 8.475, 3.04], [1.998, 9.888, 1.013], [0.0, 5.65, 5.066], [0.0, 7.062, 7.093], [1.998, 8.475, 7.093], [1.998, 9.888, 5.066], [3.995, 0.0, 1.013], [3.995, 1.412, 3.04], [5.993, 2.825, 3.04], [5.993, 4.238, 1.013], [3.995, 0.0, 5.066], [3.995, 1.412, 7.093], [5.993, 2.825, 7.093], [5.993, 4.238, 5.066], [3.995, 5.65, 1.013], [3.995, 7.062, 3.04], [5.993, 8.475, 3.04], [5.993, 9.888, 1.013], [3.995, 5.65, 5.066], [3.995, 7.062, 7.093], [5.993, 8.475, 7.093], [5.993, 9.888, 5.066]]}, "structure_after_relaxing": {"cell_A": [[7.99, 0.0, 0.0], [0.0, 11.3, 0.0], [0.0, 0.0, 8.146]], "symbols": ["Mg", "S", "Mg", "S", "Mg", "S", "Mg", "S", "Mg", "S", "Mg", "S", "Mg", "S", "Mg", "Se", "Mg", "S", "Mg", "S", "Mg", "S", "Mg", "Se", "Mg", "S", "Mg", "S", "Mg", "S", "Mg", "Se"], "positions_A": [[0.004, -0.024, 1.019], [0.013, 1.417, 3.013], [1.996, 2.852, 3.052], [1.998, 4.221, 1.018], [0.0, 0.136, 5.092], [0.016, 1.417, 7.17], [1.998, 2.853, 7.131], [1.997, 4.233, 5.091], [0.001, 5.621, 1.016], [0.006, 7.034, 3.019], [1.998, 8.444, 2.995], [1.998, 9.869, 1.019], [0.057, 5.727, 5.089], [0.005, 7.034, 7.161], [1.997, 8.444, 7.189], [1.997, 9.878, 5.092], [3.992, -0.024, 1.019], [3.98, 1.418, 3.013], [5.992, 2.796, 2.995], [5.993, 4.222, 1.018], [3.994, 0.136, 5.091], [3.98, 1.417, 7.17], [5.993, 2.794, 7.188], [5.993, 4.23, 5.092], [3.995, 5.62, 1.018], [3.99, 7.034, 3.02], [5.993, 8.441, 2.998], [5.993, 9.873, 1.019], [3.938, 5.727, 5.091], [3.99, 7.034, 7.162], [5.993, 8.443, 7.185], [5.992, 9.883, 5.091]]}}, "superlattice_before_relaxing": {"cell_A": [[7.99, 0.0, 0.0], [0.0, 11.3, 0.0], [0.0, 0.0, 32.089]], "symbols": ["Ga", "As", "Ga", "As", "Ga", "As", "Ga", "As", "Ga", "As", "Ga", "As", "Ga", "As", "Ga", "P", "Ga", "As", "Ga", "As", "Ga", "As", "Ga", "P", "Ga", "As", "Ga", "As", "Ga", "As", "Ga", "P", "Ga", "As", "Ga", "As", "Ga", "As", "Ga", "As", "Ga", "As", "Ga", "As", "Ga", "As", "Ga", "P", "Ga", "As", "Ga", "As", "Ga", "As", "Ga", "P", "Ga", "As", "Ga", "As", "Ga", "As", "Ga", "P", "Mg", "S", "Mg", "S", "Mg", "S", "Mg", "S", "Mg", "S", "Mg", "S", "Mg", "S", "Mg", "Se", "Mg", "S", "Mg", "S", "Mg", "S", "Mg", "Se", "Mg", "S", "Mg", "S", "Mg", "S", "Mg", "Se", "Mg", "S", "Mg", "S", "Mg", "S", "Mg", "S", "Mg", "S", "Mg", "S", "Mg", "S", "Mg", "Se", "Mg", "S", "Mg", "S", "Mg", "S", "Mg", "Se", "Mg", "S", "Mg", "S", "Mg", "S", "Mg", "Se"], "positions_A": [[7.983, 0.008, 0.987], [7.982, 1.405, 2.986], [1.998, 2.807, 2.974], [1.998, 4.24, 0.987], [7.989, 11.222, 4.937], [7.982, 1.405, 6.887], [1.998, 2.807, 6.899], [1.998, 4.246, 4.937], [7.989, 5.668, 0.987], [7.983, 7.079, 2.984], [1.998, 8.497, 3.016], [1.998, 9.891, 0.987], [7.943, 5.612, 4.937], [7.983, 7.079, 6.889], [1.998, 8.497, 6.857], [1.998, 9.891, 4.937], [4.002, 0.008, 0.987], [4.004, 1.405, 2.986], [5.993, 2.845, 3.013], [5.993, 4.242, 0.987], [3.996, 11.222, 4.937], [4.004, 1.405, 6.887], [5.993, 2.845, 6.86], [5.993, 4.241, 4.937], [3.996, 5.668, 0.987], [4.002, 7.079, 2.984], [5.993, 8.506, 3.007], [5.993, 9.892, 0.987], [4.042, 5.612, 4.937], [4.002, 7.079, 6.889], [5.993, 8.506, 6.866], [5.993, 9.89, 4.937], [7.983, 0.008, 8.886], [7.982, 1.405, 10.885], [1.998, 2.807, 10.872], [1.998, 4.24, 8.886], [7.989, 11.222, 12.835], [7.982, 1.405, 14.786], [1.998, 2.807, 14.798], [1.998, 4.246, 12.835], [7.989, 5.668, 8.886], [7.983, 7.079, 10.883], [1.998, 8.497, 10.915], [1.998, 9.891, 8.886], [7.943, 5.612, 12.835], [7.983, 7.079, 14.788], [1.998, 8.497, 14.755], [1.998, 9.891, 12.835], [4.002, 0.008, 8.886], [4.004, 1.405, 10.885], [5.993, 2.845, 10.912], [5.993, 4.242, 8.886], [3.996, 11.222, 12.835], [4.004, 1.405, 14.786], [5.993, 2.845, 14.759], [5.993, 4.241, 12.835], [3.996, 5.668, 8.886], [4.002, 7.079, 10.883], [5.993, 8.506, 10.906], [5.993, 9.892, 8.886], [4.042, 5.612, 12.835], [4.002, 7.079, 14.788], [5.993, 8.506, 14.765], [5.993, 9.89, 12.835], [0.004, 11.276, 16.816], [0.013, 1.417, 18.811], [1.996, 2.852, 18.849], [1.998, 4.221, 16.815], [0.0, 0.136, 20.889], [0.016, 1.417, 22.967], [1.998, 2.853, 22.928], [1.997, 4.233, 20.888], [0.001, 5.621, 16.813], [0.006, 7.034, 18.816], [1.998, 8.444, 18.793], [1.998, 9.869, 16.816], [0.057, 5.727, 20.887], [0.005, 7.034, 22.958], [1.997, 8.444, 22.986], [1.997, 9.878, 20.889], [3.992, 11.276, 16.816], [3.98, 1.418, 18.81], [5.992, 2.796, 18.792], [5.993, 4.222, 16.815], [3.994, 0.136, 20.888], [3.98, 1.417, 22.967], [5.993, 2.794, 22.985], [5.993, 4.23, 20.889], [3.995, 5.62, 16.815], [3.99, 7.034, 18.817], [5.993, 8.441, 18.795], [5.993, 9.873, 16.816], [3.938, 5.727, 20.888], [3.99, 7.034, 22.959], [5.993, 8.443, 22.983], [5.992, 9.883, 20.889], [0.004, 11.276, 24.962], [0.013, 1.417, 26.957], [1.996, 2.852, 26.995], [1.998, 4.221, 24.961], [0.0, 0.136, 29.035], [0.016, 1.417, 31.113], [1.998, 2.853, 31.074], [1.997, 4.233, 29.034], [0.001, 5.621, 24.959], [0.006, 7.034, 26.962], [1.998, 8.444, 26.939], [1.998, 9.869, 24.962], [0.057, 5.727, 29.033], [0.005, 7.034, 31.104], [1.997, 8.444, 31.132], [1.997, 9.878, 29.035], [3.992, 11.276, 24.962], [3.98, 1.418, 26.956], [5.992, 2.796, 26.938], [5.993, 4.222, 24.961], [3.994, 0.136, 29.034], [3.98, 1.417, 31.113], [5.993, 2.794, 31.131], [5.993, 4.23, 29.035], [3.995, 5.62, 24.961], [3.99, 7.034, 26.963], [5.993, 8.441, 26.941], [5.993, 9.873, 24.962], [3.938, 5.727, 29.034], [3.99, 7.034, 31.105], [5.993, 8.443, 31.129], [5.992, 9.883, 29.035]]}, "superlattice_after_relaxing": {"cell_A": [[7.99, 0.0, 0.0], [0.0, 11.3, 0.0], [0.0, 0.0, 32.089]], "symbols": ["Ga", "As", "Ga", "As", "Ga", "As", "Ga", "As", "Ga", "As", "Ga", "As", "Ga", "As", "Ga", "P", "Ga", "As", "Ga", "As", "Ga", "As", "Ga", "P", "Ga", "As", "Ga", "As", "Ga", "As", "Ga", "P", "Ga", "As", "Ga", "As", "Ga", "As", "Ga", "As", "Ga", "As", "Ga", "As", "Ga", "As", "Ga", "P", "Ga", "As", "Ga", "As", "Ga", "As", "Ga", "P", "Ga", "As", "Ga", "As", "Ga", "As", "Ga", "P", "Mg", "S", "Mg", "S", "Mg", "S", "Mg", "S", "Mg", "S", "Mg", "S", "Mg", "S", "Mg", "Se", "Mg", "S", "Mg", "S", "Mg", "S", "Mg", "Se", "Mg", "S", "Mg", "S", "Mg", "S", "Mg", "Se", "Mg", "S", "Mg", "S", "Mg", "S", "Mg", "S", "Mg", "S", "Mg", "S", "Mg", "S", "Mg", "Se", "Mg", "S", "Mg", "S", "Mg", "S", "Mg", "Se", "Mg", "S", "Mg", "S", "Mg", "S", "Mg", "Se"], "positions_A": [[7.989, 0.06, 1.033], [7.98, 1.561, 2.962], [1.998, 2.968, 2.973], [1.998, 4.333, 0.956], [7.991, 11.378, 4.928], [7.983, 1.556, 6.889], [1.998, 2.962, 6.923], [1.998, 4.392, 4.949], [7.993, 5.712, 1.054], [7.981, 7.244, 2.965], [1.998, 8.666, 3.044], [1.998, 9.986, 0.995], [7.943, 5.764, 4.925], [7.983, 7.227, 6.889], [1.998, 8.645, 6.883], [1.998, 10.042, 4.967], [3.997, 0.061, 1.033], [4.006, 1.561, 2.962], [5.993, 3.012, 3.042], [5.993, 4.338, 1.002], [3.994, 11.378, 4.928], [4.003, 1.556, 6.889], [5.993, 2.996, 6.887], [5.993, 4.39, 4.966], [3.992, 5.712, 1.054], [4.004, 7.244, 2.966], [5.993, 8.686, 3.023], [5.993, 9.982, 0.96], [4.042, 5.764, 4.925], [4.002, 7.227, 6.889], [5.993, 8.656, 6.887], [5.993, 10.045, 4.961], [7.984, 0.158, 8.892], [7.983, 1.554, 10.896], [1.998, 2.963, 10.913], [1.998, 4.391, 8.916], [7.991, 11.394, 12.863], [7.975, 1.489, 14.863], [1.998, 2.845, 14.771], [1.998, 4.4, 12.894], [7.988, 5.818, 8.892], [7.983, 7.223, 10.896], [1.998, 8.644, 10.945], [1.998, 10.039, 8.913], [7.943, 5.779, 12.868], [7.98, 7.183, 14.855], [1.998, 8.55, 14.688], [1.998, 10.053, 12.864], [4.001, 0.158, 8.892], [4.002, 1.554, 10.896], [5.993, 2.995, 10.942], [5.993, 4.39, 8.913], [3.995, 11.394, 12.863], [4.011, 1.489, 14.863], [5.993, 2.891, 14.697], [5.993, 4.397, 12.869], [3.997, 5.818, 8.892], [4.002, 7.223, 10.896], [5.993, 8.654, 10.942], [5.993, 10.039, 8.914], [4.042, 5.779, 12.868], [4.005, 7.183, 14.855], [5.993, 8.574, 14.719], [5.993, 10.054, 12.871], [0.001, 11.186, 16.883], [0.015, 1.299, 18.874], [1.997, 2.718, 18.849], [1.998, 4.104, 16.816], [-0.001, -0.023, 20.913], [0.013, 1.289, 22.967], [1.998, 2.717, 22.918], [1.998, 4.093, 20.886], [0.004, 5.532, 16.844], [0.012, 6.892, 18.866], [1.998, 8.294, 18.737], [1.998, 9.761, 16.765], [0.057, 5.569, 20.912], [0.008, 6.902, 22.96], [1.998, 8.312, 22.963], [1.998, 9.728, 20.848], [3.994, 11.186, 16.883], [3.98, 1.299, 18.874], [5.993, 2.658, 18.739], [5.993, 4.114, 16.754], [3.996, -0.023, 20.913], [3.982, 1.289, 22.967], [5.993, 2.665, 22.964], [5.993, 4.084, 20.853], [3.992, 5.533, 16.844], [3.983, 6.892, 18.866], [5.993, 8.269, 18.761], [5.993, 9.763, 16.804], [3.938, 5.569, 20.912], [3.987, 6.902, 22.96], [5.993, 8.298, 22.96], [5.993, 9.727, 20.855], [0.007, 11.154, 24.953], [0.014, 1.279, 26.948], [1.997, 2.707, 26.936], [1.998, 4.093, 24.931], [-0.001, -0.036, 29.01], [0.016, 1.305, 31.075], [1.998, 2.757, 31.008], [1.998, 4.088, 28.952], [0.003, 5.488, 24.951], [0.008, 6.89, 26.951], [1.998, 8.298, 26.882], [1.998, 9.745, 24.928], [0.057, 5.554, 29.008], [0.01, 6.909, 31.073], [1.998, 8.34, 31.107], [1.998, 9.724, 28.976], [3.989, 11.154, 24.953], [3.981, 1.279, 26.948], [5.993, 2.653, 26.886], [5.993, 4.096, 24.93], [3.996, -0.036, 29.01], [3.979, 1.305, 31.075], [5.993, 2.693, 31.111], [5.993, 4.077, 28.98], [3.992, 5.488, 24.951], [3.988, 6.89, 26.952], [5.993, 8.286, 26.885], [5.993, 9.746, 24.928], [3.938, 5.554, 29.008], [3.985, 6.909, 31.073], [5.993, 8.316, 31.083], [5.993, 9.725, 28.968]]}, "run_times": ["r²SCAN+rVV10 relaxation of a strained layer in VASP, 2 runs (32 atoms): 1,449 to 5,218 s each on 16 vCPUs (AMD EPYC).", "r²SCAN and HSE06 levels of a strained layer in VASP, 2 runs (32 atoms): 1,023 to 1,465 s each on 16 vCPUs (AMD EPYC, Intel Xeon).", "r²SCAN levels of a strained layer, without and with spin–orbit coupling, in VASP, 2 runs (32 atoms): 381 to 415 s each on 16 vCPUs (AMD EPYC, Intel Xeon).", "r²SCAN relaxation of the superlattice in VASP (128 atoms): 2,067 s on 60 vCPUs (AMD EPYC)."]}